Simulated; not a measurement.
{"material": "amorphous SiO₂/largely crystalline HfO₂ with an oxide layer of 75% Nb and 25% Th", "family": "dipole layers between amorphous silica and largely crystalline hafnia", "design": {"dopant": "Nb", "codopant": "Th", "share": 25}, "added_cations_1e14_per_cm2": {"Nb": 5.44, "Th": 1.81}, "method": "Learned potentials made this structure. NEP89 quenched the two films, and PET-MAD relaxed them, and then, with every mass set to 25 u, melted the middle of the stack at 5000 K, held it at 3200 K for 4.5 ps, cooled it to 1400 K in 9 ps and then to 100 K, and relaxed it. r²SCAN at 500 eV (PAW, Γ point, dipole correction) then relaxed it for up to 12 steps, towards 0.12 eV/Å. Atoms tagged 0 stayed where the potentials put them, and those tagged 2 moved as one body. The undoped stacks' and crystalline oxides' values were calculated beforehand in the DFT code, with the same PAW files. A threshold shift is the vacuum step of a blank, which is the same stack with a layer of HfO₂, less this stack's.", "check_against_measurements": "This method missed its check: for six elements, differences between mean shifts were 0.32 V off, where 0.25 was allowed and predicting no change gives 0.44. That supports a large change's direction, and not its size. The other quantities are unchecked. No measured shift was compared for Nb. No measured shift was compared for Th.", "limits": "There is no silicon channel, gate metal or fixed charge, and the layer was put at the interface by hand. The potentials have no explicit long-range electrostatics. PET-MAD's energies favour large dipoles more than r²SCAN's do, so it probably exaggerates differences between layers. The slab's free faces can set its gap. The melt's height is fixed by an assumed volume for each oxide, which the added thickness mostly repeats.", "note": "This is one small glass. Its step scatters from glass to glass by 0.6 to 1.2 V, depending on the layer, so only the mean of many is a prediction. A state's shares are as the DFT code divides it among the atoms, and another division would give other shares.", "zero_of_the_shifts": "The blank only adds HfO₂ to HfO₂, which should shift nothing, yet its vacuum step lies 0.26 ± 0.05 V from that of the stack with no layer, for an unknown cause. So the zero of these shifts is unsure by about that much, and those from the blank were mostly more negative than the measured ones. This layer's mean shift is negative from the blank and positive from the stack with no layer, so the calculation doesn't show which way it moves a threshold.", "threshold_shift_of_all_cells_V": {"mean": -0.131, "standard_error": 0.058, "cells": 126, "mean_from_the_stack_with_no_layer": 0.15}, "r2SCAN": {"vacuum_step_hafnia_less_silica_eV": -1.5, "slab_gap_eV": 3.229, "highest_filled_state_shares": {"O": 0.93, "Si": 0.0, "Hf": 0.02, "Th": 0.01, "Nb": 0.04}, "lowest_empty_state_shares": {"O": 0.32, "Si": 0.0, "Hf": 0.04, "Th": 0.0, "Nb": 0.63}, "threshold_shift_V": 0.616, "largest_force_left_eV_per_angstrom": 0.456, "dopants": {"Nb": {"effective_coordination_number": 4.49, "oxygen_bond_angstrom": 1.906, "share_of_its_oxygens_on_Si": 0.11, "share_of_its_oxygens_on_Hf": 0.75}, "Th": {"effective_coordination_number": 4.67, "oxygen_bond_angstrom": 2.251, "share_of_its_oxygens_on_Si": 0.56, "share_of_its_oxygens_on_Hf": 0.11}}, "Si_O_Si_bridges": 44, "oxygens_on_one_Si": 8, "O_O_bonds": 0}, "structure_from_the_learned_potentials": {"cell_angstrom": [10.5, 10.5, 30.0], "elements": "O Si O O O O Si O O O Si O O Si O O Si Si Si O O Si O O O Si Si O Si O O O Si O O Si Si O O Si O Si O Si O O O O Si Si O O Si O O Si O O Si O O O O O O O Si O O O Si O O O Hf O O O O O Hf O O Hf O O Hf O O O Hf O O O Hf O O O Hf O Hf O O O O O O O O O O O Hf O O Hf Hf Hf O O Hf O O Hf Hf Hf Hf Hf Hf Hf O O O Hf Hf Hf O O O O O O Hf O Th O O O Nb O O O Th O O O O Nb O O O O Nb O O Nb O O Nb Nb O", "tags": "010010001011001101110100101100110100100110001000000100100001011101101111112212221112112212212112212111222112122222112122222121222111111121111212111111111111111111111111111", "positions_angstrom": [[7.891, 5.193, 6.477], [9.303, 1.873, 10.687], [6.822, 0.282, 8.207], [1.609, 0.13, 8.158], [1.871, 1.808, 10.405], [0.536, 1.276, 6.036], [8.693, 3.921, 7.142], [8.406, 7.182, 8.179], [2.288, 9.766, 10.924], [0.491, 7.145, 8.071], [8.885, 4.673, 10.249], [7.84, 1.782, 10.004], [2.058, 3.404, 5.528], [9.74, 7.282, 9.117], [9.672, 6.113, 10.269], [6.732, 8.759, 10.255], [4.563, 2.6, 8.416], [1.311, 8.464, 10.735], [2.762, 4.942, 11.908], [7.428, 4.881, 10.877], [5.439, 8.671, 7.911], [8.562, 0.723, 13.443], [3.94, 5.146, 5.389], [1.858, 6.798, 5.798], [2.286, 7.537, 9.836], [4.308, 0.776, 6.087], [7.076, 5.354, 12.416], [10.331, 8.572, 9.971], [6.03, 9.64, 9.061], [7.02, 7.79, 6.004], [4.643, 8.797, 11.938], [3.917, 0.961, 11.938], [7.302, 1.797, 8.473], [9.386, 1.022, 12.064], [4.41, 7.724, 5.643], [0.564, 7.515, 6.475], [5.687, 7.797, 11.133], [9.622, 7.086, 5.847], [4.414, 2.258, 5.339], [3.234, 2.207, 11.118], [7.49, 6.769, 18.845], [1.221, 1.483, 8.96], [6.127, 2.892, 8.514], [3.434, 6.524, 6.125], [1.185, 5.019, 12.122], [3.928, 3.719, 7.462], [5.436, 10.142, 5.73], [4.317, 1.161, 7.679], [8.194, 6.815, 6.598], [3.628, 3.622, 5.873], [8.135, 2.38, 7.189], [0.977, 7.956, 12.213], [0.884, 2.815, 6.457], [3.536, 6.479, 7.735], [10.187, 1.318, 9.439], [1.424, 10.497, 6.536], [8.848, 4.271, 8.702], [2.868, 0.084, 5.799], [5.616, 8.594, 6.294], [9.632, 3.44, 11.008], [0.703, 9.109, 6.217], [6.353, 6.82, 12.201], [3.226, 3.364, 12.229], [4.726, 10.273, 9.821], [10.112, 3.799, 6.368], [4.17, 2.675, 9.936], [3.45, 6.526, 9.391], [1.507, 2.741, 7.973], [3.149, 5.204, 10.326], [7.002, 1.022, 13.264], [3.873, 9.994, 11.169], [4.879, 7.015, 9.972], [1.352, 1.256, 19.017], [3.048, 10.152, 17.396], [10.085, 0.758, 23.132], [8.338, 10.142, 22.845], [6.536, 3.514, 20.694], [6.586, 9.82, 24.657], [8.336, 7.418, 22.653], [8.333, 2.168, 22.646], [1.378, 6.787, 16.671], [9.726, 2.876, 17.178], [7.85, 7.852, 16.385], [4.834, 8.672, 24.234], [1.001, 9.298, 19.657], [6.523, 5.139, 17.333], [1.334, 8.674, 24.238], [1.334, 4.895, 22.848], [3.026, 1.095, 21.027], [4.834, 10.142, 22.842], [8.334, 3.419, 24.232], [3.309, 8.802, 20.513], [8.335, 4.893, 22.845], [1.839, 6.805, 18.726], [8.215, 7.537, 20.518], [3.086, 2.127, 24.601], [3.089, 7.378, 24.61], [5.086, 6.371, 15.579], [6.585, 6.007, 23.136], [4.854, 0.835, 19.205], [8.302, 2.49, 20.556], [3.095, 3.6, 20.663], [4.832, 4.894, 22.846], [6.581, 7.379, 24.605], [6.584, 2.127, 24.599], [8.61, 9.241, 19.484], [8.21, 1.283, 18.826], [4.831, 7.419, 22.65], [9.979, 1.024, 20.95], [4.832, 2.168, 22.645], [10.081, 2.126, 24.604], [1.334, 10.143, 22.845], [3.084, 0.758, 23.13], [1.331, 7.421, 22.655], [7.656, 0.046, 16.493], [3.164, 5.089, 19.075], [8.336, 8.671, 24.236], [6.112, 7.239, 17.177], [3.083, 9.82, 24.658], [1.331, 2.17, 22.648], [4.833, 3.419, 24.231], [10.086, 9.818, 24.661], [10.082, 7.376, 24.614], [2.93, 10.406, 19.348], [10.084, 6.009, 23.139], [1.382, 2.554, 20.56], [1.333, 3.421, 24.234], [6.586, 0.756, 23.13], [3.083, 6.009, 23.138], [6.696, 10.235, 19.423], [10.1, 6.732, 20.835], [8.252, 4.093, 19.079], [6.679, 1.022, 21.01], [4.973, 7.659, 20.486], [1.48, 7.563, 20.52], [4.809, 2.414, 20.513], [6.584, 4.567, 24.659], [5.557, 8.726, 18.677], [6.548, 6.189, 21.008], [3.108, 6.249, 20.927], [10.41, 7.778, 15.476], [10.084, 4.566, 24.661], [10.094, 0.089, 19.061], [3.082, 4.567, 24.661], [5.3, 2.296, 13.922], [1.41, 3.971, 18.837], [9.09, 1.664, 14.71], [3.996, 0.507, 14.683], [8.213, 1.789, 16.391], [2.962, 5.454, 16.991], [3.96, 3.691, 15.072], [10.103, 3.543, 20.454], [0.036, 6.384, 13.374], [10.123, 10.056, 17.096], [8.476, 5.663, 13.172], [3.51, 5.784, 13.083], [6.579, 8.846, 20.951], [3.76, 9.554, 15.803], [6.192, 4.198, 13.102], [5.395, 8.888, 16.095], [10.192, 5.778, 17.451], [4.856, 6.35, 18.909], [9.073, 9.086, 15.843], [8.873, 9.709, 14.024], [1.497, 5.646, 14.996], [10.071, 4.234, 18.378], [2.655, 8.015, 15.602], [6.701, 2.596, 15.898], [3.602, 5.46, 15.045], [6.477, 4.967, 19.128], [4.823, 3.819, 18.93]]}, "structure_after_r2SCAN": {"cell_angstrom": [10.5, 10.5, 30.0], "elements": "O Si O O O O Si O O O Si O O Si O O Si Si Si O O Si O O O Si Si O Si O O O Si O O Si Si O O Si O Si O Si O O O O Si Si O O Si O O Si O O Si O O O O O O O Si O O O Si O O O Hf O O O O O Hf O O Hf O O Hf O O O Hf O O O Hf O O O Hf O Hf O O O O O O O O O O O Hf O O Hf Hf Hf O O Hf O O Hf Hf Hf Hf Hf Hf Hf O O O Hf Hf Hf O O O O O O Hf O Th O O O Nb O O O Th O O O O Nb O O O O Nb O O Nb O O Nb Nb O", "tags": "010010001011001101110100101100110100100110001000000100100001011101101111112212221112112212212112212111222112122222112122222121222111111121111212111111111111111111111111111", "positions_angstrom": [[7.891, 5.193, 6.477], [9.302, 1.887, 10.655], [6.822, 0.282, 8.207], [1.609, 0.13, 8.158], [1.834, 1.841, 10.412], [0.536, 1.276, 6.036], [8.693, 3.921, 7.142], [8.406, 7.182, 8.179], [2.266, 9.816, 10.877], [0.491, 7.145, 8.071], [8.887, 4.686, 10.242], [7.831, 1.797, 10.002], [2.058, 3.404, 5.528], [9.74, 7.282, 9.117], [9.678, 6.126, 10.275], [6.717, 8.767, 10.258], [4.563, 2.6, 8.416], [1.294, 8.513, 10.688], [2.69, 4.988, 11.842], [7.421, 4.922, 10.838], [5.439, 8.671, 7.911], [8.453, 0.676, 13.3], [3.94, 5.146, 5.389], [1.858, 6.798, 5.798], [2.283, 7.577, 9.82], [4.308, 0.776, 6.087], [7.069, 5.41, 12.37], [10.309, 8.605, 9.928], [6.03, 9.64, 9.061], [7.02, 7.79, 6.004], [4.605, 8.832, 11.922], [3.898, 0.994, 11.899], [7.302, 1.797, 8.473], [9.392, 1.018, 12.017], [4.41, 7.724, 5.643], [0.564, 7.515, 6.475], [5.653, 7.824, 11.129], [9.622, 7.086, 5.847], [4.414, 2.258, 5.339], [3.204, 2.242, 11.111], [7.559, 7.143, 18.585], [1.221, 1.483, 8.96], [6.127, 2.892, 8.514], [3.434, 6.524, 6.125], [1.123, 5.096, 12.105], [3.928, 3.719, 7.462], [5.436, 10.142, 5.73], [4.317, 1.161, 7.679], [8.194, 6.815, 6.598], [3.628, 3.622, 5.873], [8.135, 2.38, 7.189], [0.944, 8.033, 12.169], [0.884, 2.815, 6.457], [3.536, 6.479, 7.735], [10.176, 1.326, 9.407], [1.424, 10.497, 6.536], [8.848, 4.271, 8.702], [2.868, 0.084, 5.799], [5.616, 8.594, 6.294], [9.625, 3.447, 10.996], [0.703, 9.109, 6.217], [6.375, 6.887, 12.191], [3.166, 3.419, 12.199], [4.717, 10.279, 9.796], [10.112, 3.799, 6.368], [4.147, 2.691, 9.929], [3.424, 6.537, 9.376], [1.507, 2.741, 7.973], [3.061, 5.201, 10.253], [6.942, 1.132, 13.105], [3.85, 10.031, 11.135], [4.848, 7.003, 9.994], [1.492, 1.597, 18.732], [3.011, 10.147, 17.189], [10.184, 1.192, 22.86], [8.436, 10.576, 22.573], [6.619, 3.912, 20.44], [6.684, 10.254, 24.384], [8.435, 7.852, 22.38], [8.432, 2.603, 22.373], [1.454, 7.095, 16.483], [9.761, 3.154, 16.879], [7.938, 8.072, 16.116], [4.933, 9.106, 23.962], [1.09, 9.652, 19.405], [6.636, 5.442, 17.082], [1.433, 9.108, 23.965], [1.433, 5.33, 22.575], [3.139, 1.472, 20.758], [4.933, 10.577, 22.57], [8.433, 3.854, 23.959], [3.403, 9.171, 20.248], [8.434, 5.327, 22.573], [1.868, 7.11, 18.511], [8.309, 7.926, 20.241], [3.185, 2.561, 24.329], [3.188, 7.812, 24.338], [5.17, 6.597, 15.336], [6.684, 6.441, 22.864], [4.931, 1.188, 18.893], [8.387, 2.895, 20.302], [3.189, 3.971, 20.418], [4.931, 5.329, 22.574], [6.68, 7.813, 24.332], [6.683, 2.562, 24.327], [8.745, 9.623, 19.253], [8.351, 1.7, 18.591], [4.93, 7.854, 22.378], [10.107, 1.432, 20.685], [4.931, 2.603, 22.373], [10.18, 2.56, 24.332], [1.433, 10.578, 22.572], [3.183, 1.192, 22.858], [1.43, 7.856, 22.383], [7.52, 0.132, 16.801], [3.246, 5.436, 18.855], [8.435, 9.106, 23.964], [6.177, 7.548, 16.897], [3.182, 10.254, 24.385], [1.43, 2.605, 22.375], [4.932, 3.854, 23.959], [10.185, 10.252, 24.388], [10.181, 7.81, 24.341], [3.051, 10.745, 19.072], [10.183, 6.444, 22.867], [1.486, 2.912, 20.268], [1.432, 3.856, 23.961], [6.685, 1.19, 22.857], [3.182, 6.444, 22.866], [6.796, 10.582, 19.035], [10.19, 7.117, 20.611], [8.351, 4.472, 18.833], [6.772, 1.418, 20.689], [5.075, 8.039, 20.201], [1.572, 7.94, 20.27], [4.914, 2.765, 20.23], [6.683, 5.002, 24.387], [5.621, 9.065, 18.37], [6.636, 6.585, 20.748], [3.208, 6.634, 20.675], [10.492, 8.183, 15.389], [10.183, 5.001, 24.389], [10.226, 0.451, 18.82], [3.181, 5.002, 24.389], [5.298, 2.452, 13.9], [1.516, 4.279, 18.542], [9.045, 1.339, 14.711], [3.863, 0.764, 14.567], [8.273, 1.846, 16.412], [3.065, 5.81, 16.806], [4.004, 3.925, 15.007], [10.212, 3.917, 20.151], [-0.018, 6.494, 13.333], [10.109, 10.551, 16.847], [8.462, 5.64, 13.148], [3.489, 5.899, 12.92], [6.67, 9.237, 20.62], [3.736, 9.717, 15.548], [6.121, 4.299, 13.025], [5.411, 9.127, 15.762], [10.258, 6.068, 17.176], [4.937, 6.694, 18.644], [9.088, 9.395, 15.654], [8.638, 9.604, 13.777], [1.496, 5.842, 14.9], [10.161, 4.508, 18.076], [2.732, 8.147, 15.218], [6.803, 2.64, 15.8], [3.658, 5.695, 14.876], [6.565, 5.322, 18.874], [4.91, 4.163, 18.676]]}, "run_times": ["melt and quench of 2 cells with the learned potential PET-MAD, 64 runs (171 atoms): 2,318 to 5,538 s each on 4 vCPUs (AMD EPYC, Intel Xeon).", "r²SCAN relaxation, 128 runs (171 atoms): 137 to 704 s each on 16 vCPUs (AMD EPYC, Intel Xeon).", "HSE06 single point, 4 runs (171 atoms): 494 to 1,164 s each on 16 vCPUs (AMD EPYC, Intel Xeon)."]}